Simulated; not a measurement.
{"formula": "EuF2", "space_group": "Fm-3m", "property": "the electronic and static permittivities, Born charges and optical vibrations at Γ", "method": {"name": "a repeat of the dielectric response, starting from the crystal as relaxed in r²SCAN", "program": "VASP 6.6.1", "run_in": "PBEsol+U", "the_first_calculation_was_run_in": "PBEsol+U", "as_run": ["VASP calculated the response to a field by perturbation theory, and the vibrations at Γ from displacements in PBEsol+U, for the crystal as our DFT code relaxed it, in its magnetic order."], "by_quantity": ["birefringence: PBEsol+U, of the electrons alone, at long wavelengths, on the crystal relaxed again in that; in size", "electronic permittivity, static permittivity: PBEsol+U, on the crystal relaxed again in that", "refractive index: PBEsol+U, of the electrons alone, at long wavelengths, on the crystal relaxed again in that"], "the_first_calculation_in_general": "Perturbation theory gives the electronic permittivity and, except in most magnets, the Born charges. Where it can't take the ground state's functional, another stands in. Harmonic vibrations give the ions' part. Against measurements, r²SCAN's electronic permittivity was typically 5% off (HSE06's 2%), at worst 31% high or 66% low, and the top frequency 3%. Across 120 crystals, r²SCAN's static permittivity was typically 4% off below 20, and 21% above. Our DFT code gives the electrons' response and force constants. A repeat uses VASP. Our own scripts take slopes where runs give only forces or Berry phases, impose symmetry and sum rules, find the modes, and apply Gonze and Lee's formulas.", "caveats": ["VASP's response to a field is on a fixed k-mesh, and unlike our DFT code's has no test of its own error.", "The ground state's runs didn't search the filling of the open d or f shell, so a state of lower energy, perhaps with a gap, may have been missed."]}, "notes": ["VASP calculated the response to a field by perturbation theory, and the vibrations at Γ from displacements in PBEsol+U, for the crystal as our DFT code relaxed it, in its magnetic order.", "VASP's response to a field is on a fixed k-mesh, and unlike our DFT code's has no test of its own error."], "caution": "Some of these results are doubtful; see the notes after them.", "structure": {"cell": {"a": 5.807}, "sites": [["Eu", "4a", 0, 0, 0], ["F", "8c", 0.25, 0.25, 0.25]], "relaxed_in": "r²SCAN", "starting_structure": "a measured one from the Crystallography Open Database"}, "values": {"electronic_permittivity": 2.5, "static_permittivity": 8.3, "refractive_index": 1.58, "birefringence": 0, "lowest_optical_vibration_at_Γ_in_cm⁻¹": 191, "highest_vibration_at_Γ_without_the_longitudinal_shift_in_cm⁻¹": 282, "highest_vibration_at_Γ_with_the_longitudinal_shift_in_cm⁻¹": 349}, "notes_on_the_results": {"notes": ["Electronic permittivity ε∞, with the ions held: 2.50. Well below the gap and above the vibrations, the mean gives a refractive index of 1.580.", "Born charges in e, as means over directions: Eu +2.54, F −1.27.", "Static permittivity, with the ions free and the cell held: 8.31. The ions' part comes from the vibration at 191 cm⁻¹, whose kinetic energy is 80% F and 20% Eu.", "Optical vibrations at Γ, without the longitudinal shift, in cm⁻¹: 191* (×3), 282 (×3). Those marked * are infrared-active. The lowest one's kinetic energy is 80% F and 20% Eu, and the highest one's 100% F. With the field that a long polar wave brings, the highest frequency in any direction is 349 cm⁻¹, and that vibration's kinetic energy is 80% F and 20% Eu."], "on_the_method": {"caveats": ["The U on europium was fitted here to EuO's measured band gap, on which the electrons' permittivity depends, though not to any measured permittivity."]}}, "run_times": {"this_calculation": ["VASP, PBEsol+U DFPT permittivity and Born charges with their ground state (3 atoms, 432 k-points, spin-polarised): 5.4 min on 16 vCPUs (AMD EPYC).", "VASP, PBEsol+U forces in one displaced cell for Γ phonons, 2 runs (3 atoms, 6×6×6 k-mesh, spin-polarised): 38 to 40 s each on 16 vCPUs (Intel Xeon).", "Together these used 1.8 vCPU-hours."]}}